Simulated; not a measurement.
{"formula": "Nb4Mo2Ga3C3", "space_group": "C2/c", "property": "orbital make-up of the electronic states", "method": {"name": "r²SCAN, with Löwdin's projections of the states", "program": "our DFT code", "known_error": "In our tests on 61 crystals, our DFT code and VASP agreed within 0.05 eV on a centre and 1 point on a share nine times in ten, but another choice of orbitals often changes a share by 10 to 60% of itself, and typically moves a centre by 0.1 eV, or by 0.3 for an early metal's d and 0.7 for a metal's p."}, "notes": ["Our DFT code projects the states on free atoms' orbitals, made orthogonal by Löwdin's method, and our own script averages over energy, so counts and shares are approximate.", "A shell's centre is the mean energy of the middle 80% of its filled states, over all its element's atoms, and its marks are the means around their 10% and 90% points. Its count includes its share of the bonds, so a formally empty shell has one too.", "Energies are from the Fermi level, and states are counted down to −17 eV. A shell may have gaps between its marks, so its centre is a mean and needn't be a level. Weight in a distant band can pull a mark far out, and the centre too.", "Densities of states are of both spins, and are converged to about 5%, except beside narrow peaks and in dips. Those at the Fermi level are averaged over about 0.1 eV, so beside a steep edge they take in its tail.", "The rest of the states lies in shells that aren't named, such as most elements' outer s, or in no orbital, as between the atoms. Most metals' empty p shells aren't projected on, so their neighbours' counts and shares take in part of that weight."], "values": {"filled_shells": {"Nb 4d": {"electrons_per_atom": 4.1, "centre_eV": -3.41, "lower_mark_eV": null, "upper_mark_eV": -0.7}, "Mo 4d": {"electrons_per_atom": 5.1, "centre_eV": -3.4, "lower_mark_eV": -7.5, "upper_mark_eV": -0.6}, "Ga 4s": {"electrons_per_atom": 1.1, "centre_eV": -6.73, "lower_mark_eV": -9.1, "upper_mark_eV": -3.7}, "Ga 4p": {"electrons_per_atom": 2.1, "centre_eV": -3.25, "lower_mark_eV": -7.6, "upper_mark_eV": -1.3}, "C 2p": {"electrons_per_atom": 3.1, "centre_eV": -5.13, "lower_mark_eV": -6.4, "upper_mark_eV": -3.5}}, "states_at_the_fermi_level_per_eV_per_atom": 0.45, "mean_states_per_eV_per_atom_in_ranges_from_the_fermi_level": {"−1.5 to 0 eV": 0.38, "−0.3 to 0 eV": 0.38, "0 to 0.3 eV": 0.55, "0 to 1.5 eV": 0.52}, "shares_at_the_fermi_level_percent": {"Nb 4d": 46, "Mo 4d": 37, "Ga 4p": 8, "C 2p": 5, "Ga 4s": 2, "the rest": 2}, "states_at_the_fermi_level_per_eV_per_atom_of_its_element": {"Nb 4d": 0.61, "Mo 4d": 0.99, "Ga 4s": 0.041, "Ga 4p": 0.14, "C 2p": 0.086}}, "structure": {"cell": {"a": 9.386, "b": 5.42, "c": 13.597, "beta": 103.36}, "sites": [["Nb", "8f", 0.1143, 0.0847, 0.0924], ["Nb", "8f", 0.2197, 0.0824, 0.4076], ["Mo", "8f", 0.0546, 0.4174, 0.9162], ["Ga", "4e", 0, 0.8892, 0.25], ["Ga", "8f", 0.1524, 0.4315, 0.2507], ["C", "4c", 0.25, 0.25, 0], ["C", "8f", 0.0844, 0.2467, 0.5]], "relaxed_in": "r²SCAN", "starting_structure": "a calculated one from the Open Quantum Materials Database"}, "ground_state": {"method": "r²SCAN", "program": "our DFT code", "energy_above_hull_meV_per_atom": 42, "magnetic_order": "none"}, "notes_on_the_results": {"notes": ["Part of Nb 4d lies far down, among the s bands, which pull its lower mark down to −8.1 eV, so that isn't given as a value.", "Within 1.5 eV of the Fermi level the density of states, per eV and atom and averaged over about 0.1 eV, is highest (0.58) at the upper end of that range. Within 1.5 eV of the Fermi level it is lowest (0.28) at −1.15 eV."]}, "run_times": {"this_property": ["Our DFT code, r²SCAN single point with density of states (24 atoms, 8×8×8 k-mesh, 15×15×15 k-mesh for the density of states): 9.9 min on 16 vCPUs (Intel Xeon)."]}}